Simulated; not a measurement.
{"formula": "Cu2ZnO4", "space_group": "Fd-3m", "property": "magnetic ground state among collinear orders", "method": {"name": "r²SCAN", "program": "dft", "known_error": "On insulators without a U in our tests, it told rightly whether a magnet has a net moment or is an antiferromagnet in 124 of 135, missed measured ordered moments by 0.4 μB on average, and gave an order to 9 of 22 that really have none."}, "notes": ["The moments are spins alone, and a site's is that within a sphere whose radius is about 0.4 of its atom's shortest bond."], "caution": "Some of these results are doubtful; see the notes after them.", "values": {"magnetic_order": "ferromagnetic", "kind_of_order_is_decided_in_this_method": true, "net_moment_μB_per_formula_unit": 4.0, "magnetisation_T": 0.66, "site_moments_μB": {"Cu": 1.03, "Zn": 0.06, "O": 0.45}, "list_of_orders": [{"order": "parallel spins", "energy_meV_per_magnetic_atom": 0}, {"order": "spins opposed in 1/4 of the Cu–Cu pairs at 2.92 Å and half at 5.06 Å", "energy_meV_per_magnetic_atom": 5.2}, {"order": "spins opposed in 1/3 of the Cu–Cu pairs at 2.92 Å and 2/3 at 5.06 Å", "energy_meV_per_magnetic_atom": 8.6}, {"order": "spins opposed in 2/3 of the Cu–Cu pairs at 2.92 Å and 1/3 at 5.06 Å", "energy_meV_per_magnetic_atom": 39}]}, "structure": {"origin_choice": 2, "cell": {"a": 8.268}, "sites": [["Cu", "16c", 0, 0, 0], ["Zn", "8b", 0.375, 0.375, 0.375], ["O", "32e", 0.239, 0.239, 0.239]], "relaxed_in": "r²SCAN", "starting_structure": "a calculated one from the Materials Project"}, "ground_state": {"method": "r²SCAN", "program": "dft", "energy_above_hull_meV_per_atom": 0}, "notes_on_the_results": {"notes": ["By their coarse meshes of k-points, the list's energies can be several meV off.", "This is the lowest state found from six collinear starts. The list's distances and energies, per Cu, are from rougher runs with fewer k-points, on the structure relaxed from parallel spins. With the two compared states relaxed and with the full k-points, the best other state lies 4.0 meV per Cu higher. The list leaves out further states, from +76 up.", "By our own fit to the orders' energies, the couplings compete. So a non-collinear order, which this search leaves out, may be lower.", "Without a U, the gap in r²SCAN of a compound with moments on an open d shell can be several times too narrow."]}}